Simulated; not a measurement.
{"series": "Loss of a proton from Ti(IV) with 1 × malonate, at a net charge of q", "what_changes": "the net charge q, by protons", "about": "These values are gathered from the members' own records, and the series may have further members that aren't given here. A pair of members is compared in the methods that have both. The methods disagree on it if two put it in opposite orders, each by more than any stated margin, and it's otherwise too close to tell if one is within that margin. Signs are counted likewise. A percentage is null where the mean size is within the margin. Agreement between methods doesn't show that they're right.", "quantities": [{"quantity": "pKa, with 12 outer waters", "methods_and_checks": ["Single points in def2-TZVPD and SMD water, with any CCSD(T) in a local approximation (DLPNO) and near its basis limit, on B3LYP-D4's structures and vibrations of the lowest forms that a learned potential proposed, at 25 °C. Any CCSD(T) has ωB97M-V's outer waters. All methods share their arrangements, which scatter by about 6 kJ/mol a solute, so small differences between members may be chance. Against 183 pKa values of complexes and oxoacids that were measured, or follow from measured constants, ωB97M-V's values with 12 outer waters were 1.6 powers of ten off on average (26% of their mean size), with a mean error of −0.3. The other methods' average misses were: PBE0-D3(BJ) 2.2, r²SCAN-D4 2.6, CCSD(T) 2.1 (on 81). Between like-charged cases that differ only in the ion or the ligand, the 1548 changes were off by 55% of their measured mean size, and 90% of the 1221 of a power of ten or more had the right sign. Within one oxidation state, the 563 changes were off by 80% of their measured mean size, and 85% of the 362 of a power of ten or more had the right sign. The check of ωB97M-V, whose marks were 2 powers of ten, 50% and 85%, was missed. ", "The local approximation can err more for a metal's oxo ions than for other species. On seven such reactions it was within 0.04 eV of canonical CCSD(T) for four, and off by 1.0, 2.2 and 2.3 powers of ten for the rest, the last being for HMnO₄'s pKa with no outer waters, which it puts at −2.0 against the canonical −4.3 (about 50% off)."], "members": [{"member": "q = +2", "note": "[TiO(C₃H₄O₄)(H₂O)₄]²⁺ ⇌ [TiO(C₃H₃O₄)(H₂O)₃]⁺ + H₂O + H⁺.", "ωB97M-V": -3.6, "PBE0-D3(BJ)": -5.6, "r²SCAN-D4": -6.2, "CCSD(T)": -3.9}, {"member": "q = 0", "note": "[TiO(C₃H₂O₄)(H₂O)₃] ⇌ [Ti(C₃H₂O₄)(OH)₃(H₂O)]⁻ + H⁺.", "ωB97M-V": 3.0, "PBE0-D3(BJ)": 2.5, "r²SCAN-D4": 1.0}]}, {"quantity": "pKa, with no outer waters", "methods_and_checks": ["Single points in def2-TZVPD and SMD water, with any CCSD(T) in a local approximation (DLPNO) and near its basis limit, on B3LYP-D4's structures and vibrations of the lowest forms that a learned potential proposed, at 25 °C. Each species' form was chosen by ωB97M-V, allowing for outer waters, and so needn't be its lowest without them, or in another method. Against 184 pKa values of complexes and oxoacids that were measured, or follow from measured constants, ωB97M-V's values with no outer waters were 3.7 powers of ten off on average (61% of their mean size), with a mean error of −1.6. The other methods' average misses were: PBE0-D3(BJ) 3.7, r²SCAN-D4 3.6, LC-ωPBE-D3(BJ) 3.8, CCSD(T) 4.3 (on 98). Between like-charged cases that differ only in the ion or the ligand, the 1583 changes were off by 91% of their measured mean size, and 87% of the 1256 of a power of ten or more had the right sign. Within one oxidation state, the 564 changes were off by 118% of their measured mean size, and 85% of the 363 of a power of ten or more had the right sign. The check of ωB97M-V, whose marks were 2 powers of ten, 50% and 85%, was missed. ", "The local approximation can err more for a metal's oxo ions than for other species. On seven such reactions it was within 0.04 eV of canonical CCSD(T) for four, and off by 1.0, 2.2 and 2.3 powers of ten for the rest, the last being for HMnO₄'s pKa with no outer waters, which it puts at −2.0 against the canonical −4.3 (about 50% off)."], "members": [{"member": "q = +2", "note": "[TiO(C₃H₄O₄)(H₂O)₄]²⁺ ⇌ [TiO(C₃H₃O₄)(H₂O)₃]⁺ + H₂O + H⁺.", "ωB97M-V": -9.2, "PBE0-D3(BJ)": -7.0, "r²SCAN-D4": -8.1, "LC-ωPBE-D3(BJ)": -6.9, "CCSD(T)": -7.9}, {"member": "q = 0", "note": "[TiO(C₃H₂O₄)(H₂O)₃] ⇌ [Ti(C₃H₂O₄)(OH)₃(H₂O)]⁻ + H⁺.", "ωB97M-V": -0.1, "PBE0-D3(BJ)": 2.1, "r²SCAN-D4": -0.2, "LC-ωPBE-D3(BJ)": 3.7}]}]}